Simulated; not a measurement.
{"formula": "SnSO4", "space_group": "P-1", "property": "orbital make-up of the electronic states", "method": {"name": "r²SCAN+rVV10, with Löwdin's projections of the states", "program": "our DFT code", "known_error": "In our tests on 61 crystals, our DFT code and VASP agreed within 0.05 eV on a centre and 1 point on a share nine times in ten, but another choice of orbitals often changes a share by 10 to 60% of itself, and typically moves a centre by 0.1 eV, or by 0.3 for an early metal's d and 0.7 for a metal's p."}, "notes": ["Our DFT code projects the states on free atoms' orbitals, made orthogonal by Löwdin's method, and our own script averages over energy, so counts and shares are approximate.", "A shell's centre is the mean energy of the middle 80% of its filled states, over all its element's atoms, and its marks are the means around their 10% and 90% points. Its count includes its share of the bonds, so a formally empty shell has one too.", "What a shell has below the lowest energy that is counted, as in the 2s bands of N, O and F, is left out, so its count can be short.", "Energies are from the valence-band top, and states are counted down to −12 eV, or −17 for Sn 5s. A shell may have gaps between its marks, so its centre is a mean and needn't be a level. Weight in a distant band can pull a mark far out, and the centre too.", "The shares of the highest filled and the lowest empty state are means over any states that are degenerate with them. Those within 0.3 eV can differ, since a flatter band nearby can outweigh that state.", "The rest of the states lies in shells that aren't named, such as most elements' outer s, or in no orbital, as between the atoms.", "These states are calculated without spin–orbit coupling, which would split Sn 5p.", "The remaining notes are on the crystal's structure and ground state.", "A crystal with this formula and space group has been made, but this one began from another, predicted structure, and needn't have the same arrangement of atoms.", "The gap in r²SCAN+rVV10 is typically 20 to 30% too narrow, by our tests."], "values": {"filled_shells": {"Sn 5s": {"electrons_per_atom": 1.8, "centre_eV": -3.28, "lower_mark_eV": -9.2, "upper_mark_eV": -0.5}, "Sn 5p": {"electrons_per_atom": 1.0, "centre_eV": -4.52, "lower_mark_eV": -9.4, "upper_mark_eV": -0.7}, "S 3p": {"electrons_per_atom": 1.2, "centre_eV": -7.26, "lower_mark_eV": -8.5, "upper_mark_eV": -4.5}, "O 2p": {"electrons_per_atom": 4.9, "centre_eV": -4.06, "lower_mark_eV": -8.2, "upper_mark_eV": -1.5}}, "shares_within_0.3_eV_of_the_valence_band_top_percent": {"Sn 5s": 44, "O 2p": 42, "Sn 5p": 10, "S 3p": 1, "the rest": 3}, "shares_within_0.3_eV_of_the_conduction_band_bottom_percent": {"Sn 5p": 72, "O 2p": 6, "S 3p": 3, "Sn 5s": 2, "the rest": 17}, "shares_of_the_highest_filled_state_percent": {"Sn 5s": 44, "O 2p": 42, "Sn 5p": 10, "the rest": 3}, "shares_of_the_lowest_empty_state_percent": {"Sn 5p": 71, "O 2p": 5, "S 3p": 2, "Sn 5s": 2, "the rest": 21}}, "structure": {"cell": {"a": 4.742, "b": 5.231, "c": 6.97, "alpha": 89.58, "beta": 83.99, "gamma": 86.05}, "sites": [["Sn", "2i", 0.2412, 0.33, 0.2451], ["S", "2i", 0.2562, 0.1203, 0.7408], ["O", "2i", 0.2041, 0.303, 0.5832], ["O", "2i", 0.1168, 0.2315, 0.9213], ["O", "2i", 0.152, 0.8651, 0.6995], ["O", "2i", 0.4318, 0.9258, 0.2492]], "relaxed_in": "r²SCAN+rVV10", "starting_structure": "a calculated one from the Alexandria database"}, "ground_state": {"method": "r²SCAN+rVV10", "program": "our DFT code", "energy_above_hull_meV_per_atom": 63, "magnetic_order": "none"}, "notes_on_the_results": {"notes": ["The remaining notes are on the crystal's structure and ground state.", "Another structure of this formula, a measured one (COD 2106908) in space group Pnma, lies 9 meV per atom below the crystal."]}, "run_times": {"this_property": ["Our DFT code, r²SCAN+rVV10 single point with density of states (12 atoms, 120 k-points, 1,056-point k-mesh for the density of states): 31 s on 16 vCPUs (AMD EPYC)."]}}